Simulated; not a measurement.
{"formula": "KNaCuSi4O10", "space_group": "P-1", "property": "infrared spectrum", "method": {"name": "r²SCAN, from the harmonic vibrations at Γ and the Born charges, with those charges from Berry phases, and with the electronic permittivity in HSE06", "program": "dft", "known_error": "In our tests of r²SCAN on 200 measured infrared and Raman lines of 41 crystals, half of the frequencies were within 1.6% and nine in ten within 7%, soft ones worst, but no intensity was compared with a measurement; none of those tests was on a magnet."}, "notes": ["In our tests HSE06's electronic permittivity was 5% below the measured one in MnO, and 7 to 25% below PBEsol+U's in four oxides.", "By symmetry, the optical modes are 51Ag, seen in Raman spectra alone; and 48Au, seen in infrared spectra alone.", "Only a few kinds of bond are examined in naming a mode's motion, so it may also stretch others.", "The lines are at their harmonic, transverse frequencies. Stability away from Γ wasn't calculated. Intensities are areas, averaged over directions and for a mole of the formula as it's written. A relative one has the largest as 100, and is null where symmetry forbids the line. Only the main shares of the kinetic energy are given.", "The remaining notes are on the crystal's structure and ground state.", "r²SCAN can choose the wrong magnetic order, or give one to a crystal that really has none."], "caution": "The crystal's structure or ground state is in some doubt; see the notes after the results.", "structure": {"cell": {"a": 6.975, "b": 7.976, "c": 9.788, "alpha": 105.4, "beta": 99.36, "gamma": 114.07}, "sites": [["K", "2i", 0.1744, 0.2942, 0.4976], ["Na", "2i", 0.1653, 0.6255, 0.9084], ["Cu", "2i", 0.3307, 0.3665, 0.0866], ["Si", "2i", 0.0636, 0.8533, 0.223], ["Si", "2i", 0.3083, 0.6721, 0.357], ["Si", "2i", 0.3449, 0.1127, 0.7778], ["Si", "2i", 0.461, 0.7834, 0.7099], ["O", "2i", 0.055, 0.3044, 0.942], ["O", "2i", 0.0921, 0.066, 0.7057], ["O", "2i", 0.13, 0.7552, 0.3383], ["O", "2i", 0.2096, 0.453, 0.2428], ["O", "2i", 0.2819, 0.0526, 0.2433], ["O", "2i", 0.3253, 0.898, 0.7708], ["O", "2i", 0.3624, 0.6814, 0.528], ["O", "2i", 0.4216, 0.6079, 0.768], ["O", "2i", 0.462, 0.1688, 0.6533], ["O", "2i", 0.4646, 0.2828, 0.9374]], "relaxed_in": "r²SCAN", "starting_structure": "a measured one from the Crystallography Open Database"}, "values": {"infrared_active_lines": 48, "strongest_line_cm-1": 983, "its_intensity_km_per_mol": 2342, "total_intensity_km_per_mol": 11093, "highest_polar_longitudinal_frequency_cm-1": 1195, "lines": [{"frequency_cm-1": 52, "symmetry": "Ag", "relative_intensity": null, "raman_active": true, "kinetic_energy": "O 60%, Si 25%"}, {"frequency_cm-1": 64, "symmetry": "Ag", "relative_intensity": null, "raman_active": true, "kinetic_energy": "O 57%, Cu 24%"}, {"frequency_cm-1": 67, "symmetry": "Ag", "relative_intensity": null, "raman_active": true, "kinetic_energy": "O 65%, Si 23%"}, {"frequency_cm-1": 76, "symmetry": "Au", "relative_intensity": 0, "raman_active": false, "kinetic_energy": "O 45%, K 44%"}, {"frequency_cm-1": 81, "symmetry": "Ag", "relative_intensity": null, "raman_active": true, "kinetic_energy": "O 40%, Cu 26%, K 22%"}, {"frequency_cm-1": 94, "symmetry": "Ag", "relative_intensity": null, "raman_active": true, "kinetic_energy": "K 54%, O 29%"}, {"frequency_cm-1": 97, "symmetry": "Au", "relative_intensity": 1, "raman_active": false, "kinetic_energy": "K 46%, O 44%"}, {"frequency_cm-1": 101, "symmetry": "Ag", "relative_intensity": null, "raman_active": true, "kinetic_energy": "K 67%, O 18%"}, {"frequency_cm-1": 108, "symmetry": "Au", "relative_intensity": 1, "raman_active": false, "kinetic_energy": "K 55%, O 37%"}, {"frequency_cm-1": 114, "symmetry": "Au", "relative_intensity": 0, "raman_active": false, "kinetic_energy": "O 37%, Na 32%, K 19%"}, {"frequency_cm-1": 116, "symmetry": "Ag", "relative_intensity": null, "raman_active": true, "kinetic_energy": "K 31%, O 30%, Na 19%"}, {"frequency_cm-1": 125, "symmetry": "Ag", "relative_intensity": null, "raman_active": true, "kinetic_energy": "Na 43%, O 30%, Cu 17%"}, {"frequency_cm-1": 128, "symmetry": "Au", "relative_intensity": 1, "raman_active": false, "kinetic_energy": "O 61%"}, {"frequency_cm-1": 134, "symmetry": "Au", "relative_intensity": 0, "raman_active": false, "kinetic_energy": "Cu 39%, Na 35%, O 19%"}, {"frequency_cm-1": 144, "symmetry": "Ag", "relative_intensity": null, "raman_active": true, "kinetic_energy": "K 39%, O 30%"}, {"frequency_cm-1": 151, "symmetry": "Au", "relative_intensity": 1, "raman_active": false, "kinetic_energy": "Na 37%, O 23%, Cu 19%"}, {"frequency_cm-1": 151, "symmetry": "Ag", "relative_intensity": null, "raman_active": true, "kinetic_energy": "Na 57%, O 29%"}, {"frequency_cm-1": 162, "symmetry": "Ag", "relative_intensity": null, "raman_active": true, "kinetic_energy": "Na 56%, Cu 16%, K 16%"}, {"frequency_cm-1": 162, "symmetry": "Au", "relative_intensity": 0, "raman_active": false, "kinetic_energy": "Na 50%, K 26%, O 19%"}, {"frequency_cm-1": 169, "symmetry": "Au", "relative_intensity": 3, "raman_active": false, "kinetic_energy": "Na 31%, O 28%, K 24%"}, {"frequency_cm-1": 175, "symmetry": "Ag", "relative_intensity": null, "raman_active": true, "kinetic_energy": "O 52%, Cu 20%, Na 15%"}, {"frequency_cm-1": 182, "symmetry": "Ag", "relative_intensity": null, "raman_active": true, "kinetic_energy": "O 30%, K 30%, Cu 29%"}, {"frequency_cm-1": 184, "symmetry": "Au", "relative_intensity": 2, "raman_active": false, "kinetic_energy": "Na 36%, O 35%"}, {"frequency_cm-1": 193, "symmetry": "Ag", "relative_intensity": null, "raman_active": true, "kinetic_energy": "Na 58%, O 25%"}, {"frequency_cm-1": 197, "symmetry": "Au", "relative_intensity": 0, "raman_active": false, "kinetic_energy": "O 77%"}, {"frequency_cm-1": 200, "symmetry": "Au", "relative_intensity": 2, "raman_active": false, "kinetic_energy": "O 41%, Cu 27%, Na 25%"}, {"frequency_cm-1": 217, "symmetry": "Ag", "relative_intensity": null, "raman_active": true, "kinetic_energy": "O 70%"}, {"frequency_cm-1": 217, "symmetry": "Au", "relative_intensity": 3, "raman_active": false, "kinetic_energy": "O 58%, Cu 26%"}, {"frequency_cm-1": 221, "symmetry": "Ag", "relative_intensity": null, "raman_active": true, "kinetic_energy": "O 41%, Cu 33%"}, {"frequency_cm-1": 230, "symmetry": "Au", "relative_intensity": 0, "raman_active": false, "kinetic_energy": "O 69%, Si 20%"}, {"frequency_cm-1": 238, "symmetry": "Au", "relative_intensity": 0, "raman_active": false, "kinetic_energy": "O 73%, Si 18%"}, {"frequency_cm-1": 240, "symmetry": "Ag", "relative_intensity": null, "raman_active": true, "kinetic_energy": "O 64%, Si 32%"}, {"frequency_cm-1": 249, "symmetry": "Ag", "relative_intensity": null, "raman_active": true, "kinetic_energy": "O 68%, Si 17%"}, {"frequency_cm-1": 254, "symmetry": "Au", "relative_intensity": 0, "raman_active": false, "kinetic_energy": "O 74%, Si 19%"}, {"frequency_cm-1": 259, "symmetry": "Ag", "relative_intensity": null, "raman_active": true, "kinetic_energy": "O 79%"}, {"frequency_cm-1": 267, "symmetry": "Ag", "relative_intensity": null, "raman_active": true, "kinetic_energy": "O 72%, Si 19%"}, {"frequency_cm-1": 268, "symmetry": "Au", "relative_intensity": 2, "raman_active": false, "kinetic_energy": "O 80%"}, {"frequency_cm-1": 276, "symmetry": "Ag", "relative_intensity": null, "raman_active": true, "kinetic_energy": "O 79%"}, {"frequency_cm-1": 294, "symmetry": "Au", "relative_intensity": 2, "raman_active": false, "kinetic_energy": "O 76%"}, {"frequency_cm-1": 308, "symmetry": "Ag", "relative_intensity": null, "raman_active": true, "kinetic_energy": "O 84%"}, {"frequency_cm-1": 309, "symmetry": "Au", "relative_intensity": 3, "raman_active": false, "kinetic_energy": "O 54%, Cu 24%, Si 21%"}, {"frequency_cm-1": 321, "symmetry": "Ag", "relative_intensity": null, "raman_active": true, "kinetic_energy": "O 84%"}, {"frequency_cm-1": 329, "symmetry": "Au", "relative_intensity": 1, "raman_active": false, "kinetic_energy": "O 77%, Si 21%"}, {"frequency_cm-1": 332, "symmetry": "Ag", "relative_intensity": null, "raman_active": true, "kinetic_energy": "O 67%, Si 22%"}, {"frequency_cm-1": 343, "symmetry": "Au", "relative_intensity": 2, "raman_active": false, "kinetic_energy": "O 75%, Si 17%"}, {"frequency_cm-1": 347, "symmetry": "Ag", "relative_intensity": null, "raman_active": true, "kinetic_energy": "O 79%"}, {"frequency_cm-1": 354, "symmetry": "Au", "relative_intensity": 1, "raman_active": false, "kinetic_energy": "O 77%, Si 23%"}, {"frequency_cm-1": 371, "symmetry": "Ag", "relative_intensity": null, "raman_active": true, "kinetic_energy": "O 81%, Si 17%"}, {"frequency_cm-1": 378, "symmetry": "Au", "relative_intensity": 2, "raman_active": false, "kinetic_energy": "O 80%, Si 17%"}, {"frequency_cm-1": 380, "symmetry": "Au", "relative_intensity": 2, "raman_active": false, "kinetic_energy": "O 68%, Si 29%"}, {"frequency_cm-1": 390, "symmetry": "Ag", "relative_intensity": null, "raman_active": true, "kinetic_energy": "O 87%"}, {"frequency_cm-1": 400, "symmetry": "Au", "relative_intensity": 3, "raman_active": false, "kinetic_energy": "O 82%, Si 16%"}, {"frequency_cm-1": 407, "symmetry": "Ag", "relative_intensity": null, "raman_active": true, "kinetic_energy": "O 73%, Si 27%"}, {"frequency_cm-1": 415, "symmetry": "Ag", "relative_intensity": null, "raman_active": true, "kinetic_energy": "O 73%, Si 25%"}, {"frequency_cm-1": 422, "symmetry": "Au", "relative_intensity": 25, "raman_active": false, "kinetic_energy": "O 71%, Si 27%"}, {"frequency_cm-1": 427, "symmetry": "Ag", "relative_intensity": null, "raman_active": true, "kinetic_energy": "O 68%, Si 27%"}, {"frequency_cm-1": 432, "symmetry": "Au", "relative_intensity": 7, "raman_active": false, "kinetic_energy": "O 69%, Si 30%"}, {"frequency_cm-1": 454, "symmetry": "Ag", "relative_intensity": null, "raman_active": true, "kinetic_energy": "O 65%, Si 34%"}, {"frequency_cm-1": 461, "symmetry": "Au", "relative_intensity": 5, "raman_active": false, "kinetic_energy": "O 77%, Si 18%"}, {"frequency_cm-1": 465, "symmetry": "Ag", "relative_intensity": null, "raman_active": true, "kinetic_energy": "O 78%, Si 20%"}, {"frequency_cm-1": 465, "symmetry": "Au", "relative_intensity": 13, "raman_active": false, "kinetic_energy": "O 69%, Si 30%"}, {"frequency_cm-1": 485, "symmetry": "Au", "relative_intensity": 5, "raman_active": false, "kinetic_energy": "O 80%, Si 17%"}, {"frequency_cm-1": 491, "symmetry": "Au", "relative_intensity": 7, "raman_active": false, "kinetic_energy": "O 66%, Si 28%"}, {"frequency_cm-1": 502, "symmetry": "Ag", "relative_intensity": null, "raman_active": true, "kinetic_energy": "O 76%, Si 19%"}, {"frequency_cm-1": 504, "symmetry": "Ag", "relative_intensity": null, "raman_active": true, "kinetic_energy": "O 69%, Si 23%"}, {"frequency_cm-1": 520, "symmetry": "Au", "relative_intensity": 8, "raman_active": false, "kinetic_energy": "O 84%, Si 15%"}, {"frequency_cm-1": 526, "symmetry": "Ag", "relative_intensity": null, "raman_active": true, "kinetic_energy": "O 87%"}, {"frequency_cm-1": 583, "symmetry": "Au", "relative_intensity": 12, "raman_active": false, "kinetic_energy": "O 51%, Si 48%"}, {"frequency_cm-1": 587, "symmetry": "Ag", "relative_intensity": null, "raman_active": true, "kinetic_energy": "O 52%, Si 48%"}, {"frequency_cm-1": 625, "symmetry": "Au", "relative_intensity": 1, "raman_active": false, "kinetic_energy": "O 60%, Si 38%"}, {"frequency_cm-1": 662, "symmetry": "Ag", "relative_intensity": null, "raman_active": true, "kinetic_energy": "Si 63%, O 37%"}, {"frequency_cm-1": 684, "symmetry": "Ag", "relative_intensity": null, "raman_active": true, "kinetic_energy": "Si 51%, O 48%"}, {"frequency_cm-1": 684, "symmetry": "Au", "relative_intensity": 13, "raman_active": false, "kinetic_energy": "Si 56%, O 44%"}, {"frequency_cm-1": 705, "symmetry": "Ag", "relative_intensity": null, "raman_active": true, "kinetic_energy": "Si 54%, O 45%"}, {"frequency_cm-1": 748, "symmetry": "Au", "relative_intensity": 11, "raman_active": false, "kinetic_energy": "Si 76%, O 24%", "motion": "stretches Si–O"}, {"frequency_cm-1": 756, "symmetry": "Au", "relative_intensity": 1, "raman_active": false, "kinetic_energy": "Si 72%, O 28%", "motion": "stretches Si–O"}, {"frequency_cm-1": 786, "symmetry": "Ag", "relative_intensity": null, "raman_active": true, "kinetic_energy": "Si 75%, O 25%", "motion": "stretches Si–O"}, {"frequency_cm-1": 787, "symmetry": "Au", "relative_intensity": 0, "raman_active": false, "kinetic_energy": "Si 75%, O 25%", "motion": "stretches Si–O"}, {"frequency_cm-1": 791, "symmetry": "Ag", "relative_intensity": null, "raman_active": true, "kinetic_energy": "Si 76%, O 24%", "motion": "stretches Si–O"}, {"frequency_cm-1": 976, "symmetry": "Ag", "relative_intensity": null, "raman_active": true, "kinetic_energy": "O 76%, Si 24%", "motion": "stretches Si–O"}, {"frequency_cm-1": 983, "symmetry": "Au", "relative_intensity": 100, "raman_active": false, "kinetic_energy": "O 75%, Si 25%", "motion": "stretches Si–O"}, {"frequency_cm-1": 993, "symmetry": "Au", "relative_intensity": 20, "raman_active": false, "kinetic_energy": "O 77%, Si 23%", "motion": "stretches Si–O"}, {"frequency_cm-1": 994, "symmetry": "Ag", "relative_intensity": null, "raman_active": true, "kinetic_energy": "O 69%, Si 31%", "motion": "stretches Si–O"}, {"frequency_cm-1": 1000, "symmetry": "Ag", "relative_intensity": null, "raman_active": true, "kinetic_energy": "O 66%, Si 34%", "motion": "stretches Si–O"}, {"frequency_cm-1": 1010, "symmetry": "Ag", "relative_intensity": null, "raman_active": true, "kinetic_energy": "O 66%, Si 34%", "motion": "stretches Si–O"}, {"frequency_cm-1": 1011, "symmetry": "Au", "relative_intensity": 32, "raman_active": false, "kinetic_energy": "O 64%, Si 36%", "motion": "stretches Si–O"}, {"frequency_cm-1": 1015, "symmetry": "Au", "relative_intensity": 22, "raman_active": false, "kinetic_energy": "O 63%, Si 37%", "motion": "stretches Si–O"}, {"frequency_cm-1": 1020, "symmetry": "Ag", "relative_intensity": null, "raman_active": true, "kinetic_energy": "O 67%, Si 33%", "motion": "stretches Si–O"}, {"frequency_cm-1": 1027, "symmetry": "Ag", "relative_intensity": null, "raman_active": true, "kinetic_energy": "O 73%, Si 27%", "motion": "stretches Si–O"}, {"frequency_cm-1": 1029, "symmetry": "Au", "relative_intensity": 37, "raman_active": false, "kinetic_energy": "O 62%, Si 38%", "motion": "stretches Si–O"}, {"frequency_cm-1": 1037, "symmetry": "Au", "relative_intensity": 49, "raman_active": false, "kinetic_energy": "O 71%, Si 29%", "motion": "stretches Si–O"}, {"frequency_cm-1": 1070, "symmetry": "Au", "relative_intensity": 28, "raman_active": false, "kinetic_energy": "O 79%, Si 21%", "motion": "stretches Si–O"}, {"frequency_cm-1": 1087, "symmetry": "Au", "relative_intensity": 6, "raman_active": false, "kinetic_energy": "O 75%, Si 25%", "motion": "stretches Si–O"}, {"frequency_cm-1": 1092, "symmetry": "Ag", "relative_intensity": null, "raman_active": true, "kinetic_energy": "O 82%, Si 18%", "motion": "stretches Si–O"}, {"frequency_cm-1": 1108, "symmetry": "Ag", "relative_intensity": null, "raman_active": true, "kinetic_energy": "O 66%, Si 34%", "motion": "stretches Si–O"}, {"frequency_cm-1": 1115, "symmetry": "Ag", "relative_intensity": null, "raman_active": true, "kinetic_energy": "O 72%, Si 27%", "motion": "stretches Si–O"}, {"frequency_cm-1": 1121, "symmetry": "Au", "relative_intensity": 15, "raman_active": false, "kinetic_energy": "O 81%, Si 19%", "motion": "stretches Si–O"}, {"frequency_cm-1": 1134, "symmetry": "Ag", "relative_intensity": null, "raman_active": true, "kinetic_energy": "O 82%, Si 18%", "motion": "stretches Si–O"}, {"frequency_cm-1": 1147, "symmetry": "Au", "relative_intensity": 18, "raman_active": false, "kinetic_energy": "O 77%, Si 23%", "motion": "stretches Si–O"}]}, "ground_state": {"method": "r²SCAN", "program": "dft", "energy_above_hull_meV_per_atom": 1, "magnetic_order": "ferromagnetic", "kind_of_order_is_decided_in_this_method": false}, "notes_on_the_results": {"notes": ["The Born charges, as means over directions and each element's atoms, are 1.23 for K, 1.08 for Na, 1.80 for Cu, 3.22 for Si and −1.70 for O. A line's dipole needn't follow from the mean Born charges, since their principal values run from 1.07 to 2.29 for Cu and from −3.43 to −1.00 for O.", "The remaining notes are on the crystal's structure and ground state.", "The magnetic order is undecided, since the lowest states are too close to rank with confidence.", "The gap depends on the order: in r²SCAN and on the same k-points, another state, with opposed spins and no net moment, has a gap that is 0.09 eV wider.", "Without a U, the gap in r²SCAN of a compound with moments on an open d shell can be several times too narrow."]}, "run_times": {"this_property": ["r²SCAN finite-difference Γ-point phonons with their ground state (34 atoms, 48 k-points, spin-polarised): 36 min on 16 vCPUs (Intel Xeon).", "r²SCAN single point with Berry-phase polarisation, 103 runs (34 atoms, 60 k-points, spin-polarised): 28 to 98 s each on 16 vCPUs, summing to 1.8 h.", "HSE06 single point (34 atoms, 12 k-points, spin-polarised): 73 s on 16 vCPUs (Intel Xeon).", "HSE06 DFPT permittivity and Born charges with their ground state (34 atoms, 12 k-points, further k-points of its own for the field's response, spin-polarised): 12 min on 32 vCPUs (Intel Xeon).", "Together these used 46 vCPU-hours."]}}